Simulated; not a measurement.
{"step": "CH3CH2CH2* → CH3CH2CH* + H*", "face": "Rh(111)", "about": "Part of a network of reactions for the thermal atomic layer deposition of Rh on itself. The slab was cut from the crystal at rev-vdW-DF2's lattice (a = 3.811 Å), and is 6.6 Å thick, with its lowest 50% of atoms held. In rev-vdW-DF2's tests of this slab with Cl, CO and an adatom, a finer k-mesh than the energies' moved an energy of adsorption by up to 0.01 eV (0.6%), a wider cell (where the site was the same) by 0.04 eV (2.1%), and more held layers by 0.06 eV (3.0%), where the percentages are of those energies' mean size. The clean slab has no moment in rev-vdW-DF2, but r²SCAN+rVV10 has a magnetic state that is 3 meV an atom lower, which isn't used.", "method": "Plane-wave PAW DFT in our DFT code. rev-vdW-DF2 made the structures and vibrations, from starts that learned potentials proposed, and r²SCAN+rVV10, optB88-vdW and RPBE are single points on those structures. optB88-vdW is close kin to rev-vdW-DF2, so their agreement shows little, and RPBE has no dispersion, so it binds large fragments too weakly. A star marks what is adsorbed. Each fragment is alone in its cell on a clean face, where a film that grows is crowded and rough. Energies are electronic, with no zero-point energy unless they say so. The slab is Rh64, with its lowest 32 atoms held, in a cell of 1.01 nm² by 25 Å, with a dipole correction. Its k-mesh is 2×2 shifted for structures and 3×3 shifted for energies, which are extrapolated from a Gaussian smearing of 0.2 eV. Each energy had a search for lower electronic states. rev-vdW-DF2's also tested for a magnet, and the other methods have spin only where it found one. Wavenumbers are with the slab held still, so by the reduced mass the stretch of a bond to one of its atoms is too low, by up to about half where that atom is much the lighter. Reactants and products are each at their lowest found, and apart, from runs that aren't among those timed here. Atoms count as bonded within 1.22 times the sum of their covalent radii plus 0.1 Å, and hollows of different stacking aren't told apart.", "search": "The learned potential PET-MAD began 18 scans and 40 guesses with the bonds half made, and refined the lowest, which it also tried at 24 other places. Another learned potential climbed from 32 copies of the lowest tops. DFT tried 4 of the lowest paths, and a lower one may exist. Moves between sites and conformers are taken to be faster than the step. One calculator jumped between all these structures, which is the likely cause of any warning on its trajectory's energy.", "known_errors": ["Against 15 barriers of small molecules on Ru, Rh, Ir and NiAl, derived from measurements (three are those of functionals that match molecular beams, one of them RPBE), the mean absolute error was 0.41 eV (46% of the mean size) in rev-vdW-DF2, 0.50 (55%) in r²SCAN+rVV10, 0.35 (39%) in optB88-vdW and 0.16 (18%) in RPBE. On average rev-vdW-DF2 put the 7 from the gas 0.56 eV (77%) too low, the 5 splittings on the surface 0.29 eV (31%) too low and the 3 recombinations 0.28 eV (22%) too high. In rev-vdW-DF2, 29 differences between them of over 0.2 eV (0.87 on average) were 58% off, and 86% had the right sign. So rev-vdW-DF2 missed our pass mark (0.2 eV and 25%, with differences under 50% off and 85% right in sign). RPBE met it. Trends between faces are barely tested. No measured case had a halogen, a precursor or a large ligand, or was on Mo or a silicide.", "A random 162 steps were searched again on PET-MAD alone, about three times as hard and from another seed. In rev-vdW-DF2 its top was over 0.1 eV lower (about 14% of a typical barrier) in 24, and that much higher in 11. Only 10 of the lower ones were converged saddles that lead to the products, and those were at most 0.5 eV lower.", "As a test of the program alone, VASP made r²SCAN+rVV10 single points on the same structures for 1099 steps of smaller fragments without spin. Its barriers differed from our DFT code's by a mean 0.004 eV (0.6% of their mean size), and by at most 0.03."], "outcome": "The top is a saddle that was converged on DFT's forces, with a negative curvature along its mode. DFT relaxations from its two sides gave the structures before and after it. Those could stop at 0.05 eV/Å, so either may be a shelf and no true minimum.", "top_above_the_reactants_eV": {"rev-vdW-DF2": 0.23, "r²SCAN+rVV10": 0.24, "optB88-vdW": 0.27, "RPBE": 0.24, "range": "0.04 eV, 16% of their mean size (0.04 eV without RPBE)"}, "reaction_energy_eV": {"rev-vdW-DF2": -0.4, "r²SCAN+rVV10": -0.45, "optB88-vdW": -0.31, "RPBE": -0.45, "range": "0.14 eV, 35% of their mean size (0.14 eV without RPBE)", "signs": "agree"}, "rates": {"about": "By transition-state theory, at kT/h over the highest in free energy of the top and the two sides, with no tunnelling, diffusion or count of equivalent paths. Where two fragments meet, a constant is per site, and is to be multiplied by both coverages. The adsorbate's atoms vibrate harmonically on a rigid slab, with imaginary modes and those under 50 cm⁻¹ raised to that, which understates the entropy of what is loosely bound.", "°C": [200, 300, 400], "forward": {"rev-vdW-DF2_zero_point_change_to_the_top_eV": -0.09, "rev-vdW-DF2_prefactor_over_the_top_at_300_°C_per_s": "6.5e+12", "log10_rate_constant_per_s": {"rev-vdW-DF2": [11.2, 11.6, 11.8], "r²SCAN+rVV10": [11.2, 11.6, 11.8], "optB88-vdW": [10.9, 11.3, 11.5], "RPBE": [11.2, 11.5, 11.8], "range": [0.3, 0.3, 0.3], "range_without_RPBE": [0.3, 0.3, 0.3]}}, "backward": {"rev-vdW-DF2_zero_point_change_to_the_top_eV": 0.04, "rev-vdW-DF2_prefactor_over_the_top_at_300_°C_per_s": "9.6e+12", "log10_rate_constant_per_s": {"rev-vdW-DF2": [5.8, 7.1, 8.0], "r²SCAN+rVV10": [5.3, 6.7, 7.7], "optB88-vdW": [6.4, 7.6, 8.4], "RPBE": [5.2, 6.6, 7.6], "range": [1.2, 1.0, 0.8], "range_without_RPBE": [1.1, 0.9, 0.7]}}}, "in_rev-vdW-DF2": {"apart": {"CH3CH2CH2*": "C to 2 Rh; H to 1 Rh", "CH3CH2CH*": "C to 3 Rh; H to 1 Rh", "H*": "H to 3 Rh"}, "along_the_path": {"before": {"eV_against_the_top_on_the_structures_mesh": -0.23, "parting_C1–H2_Å": 1.16, "bonded": "C to 2 Rh; H to 1 Rh"}, "top": {"eV_against_the_top_on_the_structures_mesh": 0.0, "parting_C1–H2_Å": 1.58, "bonded": "C to 2 Rh; H to 1 Rh"}, "after": {"eV_against_the_top_on_the_structures_mesh": -0.54, "parting_C1–H2_Å": 2.97, "bonded": "C to 2 Rh; H to 3 Rh; H to 1 Rh"}}, "at_the_top": {"bonds_to_the_slab_Å": {"C1–Rh(s)": [2.08, 2.11], "H2–Rh(s)": [1.61]}, "own_bonds_Å": {"C1–C4": 1.52, "C4–C7": 1.53}, "bader_charge_e": -0.1, "bader_charges_e": {"C1": -0.22, "C4": 0.04, "C7": 0.02}, "work_function_eV": {"clean": 5.43, "with_it": 4.76}, "d_band_centre_of_the_bonded_atoms_when_clean_eV": -1.77, "largest_move_of_a_slab_atom_Å": 0.15, "wavenumbers_cm-1": "751i 55 87 139 192 228 262 364 476 555 735 884 907 998 1034 1045 1172 1227 1261 1351 1396 1427 1435 1937 2596 2895 2902 2913 2981 3014", "structure_Å": "C1 0.00 0.00 1.74; H2 0.98 1.24 1.74; H3 0.72 -0.61 2.32; C4 -1.10 0.52 2.66; H5 -0.66 1.23 3.38; H6 -1.86 1.14 2.10; C7 -1.83 -0.60 3.39; H8 -2.35 -1.26 2.67; H9 -1.12 -1.22 3.96; H10 -2.58 -0.19 4.08; Rh(s) -0.55 -1.16 0.10; Rh(s) 0.79 1.14 0.15"}}, "run_times": ["a search for a fragment's poses with the learned potential PET-MAD (74 atoms): 439 s on 16 vCPUs (AMD EPYC).", "a search for a step's saddles with the learned potential PET-MAD (74 atoms): 959 s on 16 vCPUs (AMD EPYC).", "rev-vdW-DF2 search for a saddle and its ends in our DFT code, with the learned potential PET-MAD choosing the steps, 2 runs (74 atoms): 510 to 1,097 s each on 16 vCPUs (AMD EPYC).", "rev-vdW-DF2 relaxation of a slab in our DFT code (64 atoms): 27 s on 16 vCPUs (AMD EPYC).", "rev-vdW-DF2 single point on a slab in our DFT code, with a search for lower electronic states, 3 runs (64 to 74 atoms): 18 to 451 s each on 16 vCPUs (AMD EPYC).", "r²SCAN+rVV10 single point on a slab in our DFT code, with a search for lower electronic states, 2 runs (64 to 74 atoms): 101 to 199 s each on 16 vCPUs (AMD EPYC).", "optB88-vdW single point on a slab in our DFT code, with a search for lower electronic states, 2 runs (64 to 74 atoms): 40 to 82 s each on 16 vCPUs (AMD EPYC).", "RPBE single point on a slab in our DFT code, with a search for lower electronic states, 2 runs (64 to 74 atoms): 29 to 56 s each on 16 vCPUs (AMD EPYC).", "searches for saddles and their ends with a learned potential, and not DFT (74 atoms): 11 s on one shared H100.", "rev-vdW-DF2 force constants of an adsorbate by finite differences in our DFT code, 2 runs (74 atoms): 636 to 659 s each on 16 vCPUs (AMD EPYC)."]}